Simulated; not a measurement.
{"formula": "InV2O6", "space_group": "C2", "property": "orbital make-up of the electronic states", "method": {"name": "r²SCAN+U (U = 1 eV on V), with Löwdin's projections of the states", "program": "our DFT code", "known_error": "In our tests on eleven compounds of Cr to Ni, VASP's U, which acts on other orbitals than our DFT code's, gave the d states 1 to 9 points more of the valence edge, in one made the lowest empty state another band's, and moved the d states' centre up by up to 0.4 eV and the anion's p down by up to 0.6 in the five where those were compared, while another choice of orbitals often changes a share by 10 to 60% of itself."}, "notes": ["Our DFT code projects the states on free atoms' orbitals, made orthogonal by Löwdin's method, and our own script averages over energy, so counts and shares are approximate.", "A shell's centre is the mean energy of the middle 80% of its filled states, over all its element's atoms, and its marks are the means around their 10% and 90% points. Its count includes its share of the bonds, so a formally empty shell has one too.", "What a shell has below the lowest energy that is counted, as in the 2s bands of N, O and F, is left out, so its count can be short.", "Energies are from the valence-band top, and states are counted down to −12 eV, or −17 for In 5s. A shell may have gaps between its marks, so its centre is a mean and needn't be a level. Weight in a distant band can pull a mark far out, and the centre too.", "The U lowers the filled states of the shell that it acts on and raises the empty ones, so these figures depend on its size.", "The shares of the highest filled and the lowest empty state are means over any states that are degenerate with them. Those within 0.3 eV can differ, since a flatter band nearby can outweigh that state.", "The rest of the states lies in shells that aren't named, such as most elements' outer s, or in no orbital, as between the atoms. Most metals' empty p shells aren't projected on, so their neighbours' counts and shares take in part of that weight.", "These states are calculated without spin–orbit coupling, which would split In 5p.", "The remaining notes are on the crystal's structure and ground state.", "r²SCAN+U can choose the wrong magnetic order, or give one to a crystal that really has none.", "A U can give moments to a compound with one d electron that really has none, as it does the metal SrVO₃, and VO₂, whose ions really pair.", "With a U, an order of the d orbitals can distort a crystal far more than it really does."], "caution": "The crystal's structure or ground state is in some doubt; see the notes after the results.", "structure": {"cell": {"a": 4.894, "b": 8.614, "c": 4.609, "beta": 91.53}, "sites": [["In", "2a", 0, 0, 0], ["V", "2b", 0, 0.3445, 0.5], ["V", "2b", 0, 0.6643, 0.5], ["O", "4c", 0.1394, 0.4908, 0.2685], ["O", "4c", 0.1798, 0.1744, 0.2826], ["O", "4c", 0.1848, 0.8215, 0.2751]], "relaxed_in": "r²SCAN+U (U = 1 eV on V)", "starting_structure": "a calculated one from the Alexandria database"}, "values": {"filled_shells": {"In 5s": {"electrons_per_atom": 0.5, "centre_eV": -6.54, "lower_mark_eV": -7.4, "upper_mark_eV": -3.7}, "In 5p": {"electrons_per_atom": 0.6, "centre_eV": -5.13, "lower_mark_eV": -6.3, "upper_mark_eV": -2.7}, "V 3d": {"electrons_per_atom": 2.8, "centre_eV": -4.37, "lower_mark_eV": -6.2, "upper_mark_eV": -0.8}, "O 2p": {"electrons_per_atom": 4.8, "centre_eV": -3.78, "lower_mark_eV": -6.1, "upper_mark_eV": -1.8}}, "shares_within_0.3_eV_of_the_valence_band_top_percent": {"V 3d": 67, "O 2p": 30, "In 5p": 1, "In 5s": 1, "the rest": 2}, "shares_within_0.3_eV_of_the_conduction_band_bottom_percent": {"V 3d": 77, "O 2p": 15, "In 5s": 4, "In 5p": 1, "the rest": 2}, "shares_of_the_highest_filled_state_percent": {"V 3d": 61, "O 2p": 37, "In 5s": 1, "the rest": 2}, "shares_of_the_lowest_empty_state_percent": {"V 3d": 70, "O 2p": 15, "In 5s": 10, "In 5p": 2, "the rest": 3}, "other_spins_edge_below_the_valence_band_top_eV": 1.39, "other_spins_edge_above_the_conduction_band_bottom_eV": 0.18, "top_and_bottom_have_opposite_spins": false}, "ground_state": {"method": "r²SCAN+U", "program": "our DFT code", "energy_above_hull_meV_per_atom": 57, "magnetic_order": "ferromagnetic"}, "notes_on_the_results": {"notes": ["The remaining notes are on the crystal's structure and ground state.", "The crystal's relaxation began in space group P-31m with 9 atoms in the primitive cell, and didn't keep that symmetry.", "The electrons with a U may settle in several states, and this is the lowest that a search found in this cell."]}, "run_times": {"this_property": ["Our DFT code, r²SCAN+U single point with density of states (9 atoms, 7×7×7 k-mesh, 2,028-point k-mesh for the density of states, spin-polarised): 70 s on 16 vCPUs (AMD EPYC)."]}}